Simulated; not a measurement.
{"formula": "Al2GeTe", "space_group": "I-42d", "property": "dielectric response", "method": {"name": "r²SCAN perturbation theory for the field, and r²SCAN+rVV10 finite displacements for the vibrations, at 0 K", "program": "dft", "known_error": "In our tests against measurements, in r²SCAN, electronic permittivities of main-group and closed-shell compounds were typically 4% too high (65 crystals), and static ones under 20 were 4% off (85, mostly measured at room temperature)."}, "notes": ["In our tests on crystals that have gaps under 1.5 eV and no Pb or Bi, the electronic permittivity was up to 40% off.", "The indices and the reflectance, at normal incidence, hold well below the gap and above the vibrations, and the polarisability is by Clausius and Mossotti's relation. A single permittivity is a mean over directions, and the single index and the reflectance follow from the mean electronic permittivity. The principal indices are listed lowest first, and the birefringence is their spread.", "Tensors have x along a and y in the plane of a and b, and a Born tensor is that of the atom at its site's listed position, with a row for each direction of the field.", "The listed frequencies are harmonic, at Γ and transverse, with each degenerate set given once. Stability away from Γ wasn't calculated.", "The static permittivity is for a cell that keeps its shape, so it leaves out any part from a piezoelectric strain.", "The values leave out spin–orbit coupling.", "The remaining notes are on the crystal's structure and ground state.", "The gap in r²SCAN+rVV10 is typically 20 to 30% too narrow, by our tests.", "With spin–orbit coupling a gap in r²SCAN+rVV10 is usually too narrow, so it needn't be nearer the real one than the gap without."], "caution": "Some of these results are doubtful; see the notes after them.", "structure": {"cell": {"a": 5.963, "c": 11.924}, "sites": [["Al", "8d", 0.207, 0.25, 0.125], ["Ge", "4a", 0, 0, 0], ["Te", "4b", 0, 0, 0.5]], "relaxed_in": "r²SCAN+rVV10", "starting_structure": "a calculated one from the Alexandria database"}, "values": {"static_permittivity": 12.3, "electronic_permittivity": 10.0, "ionic_permittivity": 2.29, "refractive_index": 3.17, "principal_refractive_indices": [3.149, 3.179, 3.179], "birefringence": 0.029, "reflectance_below_the_gap": 0.271, "electronic_polarisability_Å3_per_formula_unit": 19.0, "static_permittivity_tensor": [[12.5, 0, 0], [0, 12.5, 0], [0, 0, 11.9]], "electronic_permittivity_tensor": [[10.1, 0, 0], [0, 10.1, 0], [0, 0, 9.92]], "born_charges_e": [{"site": "Al", "mean": 2.05, "tensor": [[2.16, 0, 0], [0, 2.02, -0.07], [0, 0.08, 1.98]]}, {"site": "Ge", "mean": -1.78, "tensor": [[-1.77, -0.01, 0], [0.01, -1.77, 0], [0, 0, -1.81]]}, {"site": "Te", "mean": -2.33, "tensor": [[-2.41, 0.03, 0], [-0.03, -2.41, 0], [0, 0, -2.16]]}], "infrared_active_frequencies_cm-1": [75, 105, 108, 151, 224, 239, 298, 373, 390], "permittivity_that_each_adds": [0.0, 0.01, 0.04, 0.19, 0.44, 0.42, 0.68, 0.3, 0.22], "other_optical_frequencies_cm-1": [102, 172, 289, 293, 302, 372], "highest_polar_longitudinal_frequency_cm-1": 404}, "ground_state": {"method": "r²SCAN+rVV10", "program": "dft", "energy_above_hull_meV_per_atom": 0, "magnetic_order": "none"}, "notes_on_the_results": {"notes": ["The least direct gap is only 1.30 eV in r²SCAN, whose gaps are usually too narrow, so the electronic permittivity and the figures that follow from it may be too large. In our tests r²SCAN's ε∞ was 7% above measurement in GaAs, but 29% in Cu₂O, whose band edge has d states.", "Of the 2.29 that the ions add to the mean permittivity, 0.68 comes from the vibration at 298 cm⁻¹ (kinetic energy 70% Al and 26% Ge), 0.44 from that at 224 cm⁻¹ (76% Al and 23% Te) and 0.42 from that at 239 cm⁻¹ (87% Al and 13% Te). The lowest vibration that adds 0.1 or more is at 151 cm⁻¹ (50% Ge and 40% Te), and adds 0.19. The polar vibrations' mean frequency, weighted by what each adds and taken over inverse squares, is 251 cm⁻¹. That leaves out those under 151 cm⁻¹, which together add only 0.05.", "The lowest optical vibration's kinetic energy is 60% Te, 22% Al and 18% Ge, and the highest one's 75% Al and 25% Ge."]}, "run_times": {"this_property": ["r²SCAN+rVV10 finite-difference Γ-point phonons with their ground state (8 atoms, 147 k-points): 5 s on one H100 GPU.", "r²SCAN DFPT permittivity and Born charges with their ground state (8 atoms, 147 k-points, further k-points of its own for the field's response): 36 s on 4 vCPUs (AMD EPYC 9R45).", "Together these used 2.4 vCPU-minutes and 5 s of an H100."]}}